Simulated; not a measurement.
{"formula": "CaLa8Ir4", "space_group": "C2/m", "property": "electric field gradients and quadrupole couplings", "method": {"name": "r²SCAN", "program": "our DFT code", "known_error": "In our tests on 74 crystals, 83 quadrupole couplings of various elements lay typically 10% from the measured ones, and within 25% four times in five, though small ones can be far off."}, "notes": ["The gradients are for atoms at rest. Vzz is the tensor's principal value of largest size. A coupling is the size of eQVzz/h, for the isotope's tabulated quadrupole moment Q (Stone, IAEA, INDC(NDS)-0833, 2021). A site's number counts its element's sites in the structure's order. The gradients are calculated with harder PAW data than usual, which can change the gradients at elements other than Ir by about a tenth.", "Spin–orbit coupling is left out, which can move the gradients at and beside Ir. In our tests it moved some heavy elements' by next to nothing, and Bi's in Bi₂Se₃ by over half."], "caution": "Some of these results are doubtful; see the notes after them.", "values": {"sites": {"Ca": {"Vzz_1e21_V_per_m2": 1.07, "asymmetry": 0.58, "isotope": "43Ca", "quadrupole_coupling_size_MHz": 1.05, "highest_NQR_line_MHz": 0.218}, "La1": {"Vzz_1e21_V_per_m2": 5.37, "asymmetry": 0.57, "isotope": "139La", "quadrupole_coupling_size_MHz": 26.8, "highest_NQR_line_MHz": 5.54}, "La2": {"Vzz_1e21_V_per_m2": 1.61, "asymmetry": 0.09, "isotope": "139La", "quadrupole_coupling_size_MHz": 8.01, "highest_NQR_line_MHz": 1.72}, "La3": {"Vzz_1e21_V_per_m2": 3.22, "asymmetry": 0.12, "isotope": "139La", "quadrupole_coupling_size_MHz": 16.1, "highest_NQR_line_MHz": 3.44}, "La4": {"Vzz_1e21_V_per_m2": 6.5, "asymmetry": 0.38, "isotope": "139La", "quadrupole_coupling_size_MHz": 32.4, "highest_NQR_line_MHz": 6.84}}}, "structure": {"cell": {"a": 20.58, "b": 4.271, "c": 13.97, "beta": 131.81}, "sites": [["Ca", "2a", 0, 0, 0], ["La", "4i", 0.0429, 0, 0.7387], ["La", "4i", 0.288, 0, 0.9279], ["La", "4i", 0.3353, 0, 0.6533], ["La", "4i", 0.3642, 0, 0.4093], ["Ir", "4i", 0.1451, 0, 0.4639], ["Ir", "4i", 0.3375, 0, 0.1781]], "relaxed_in": "r²SCAN", "starting_structure": "a calculated one from the Alexandria database"}, "ground_state": {"method": "r²SCAN", "program": "our DFT code", "energy_above_hull_meV_per_atom": 8, "magnetic_order": "none"}, "notes_on_the_results": {"notes": ["By Löwdin's projections, Ir1's d orbitals hold 8.11 electrons, and dxy + dx²−y² − (dxz + dyz)/2 − dz² is 0.00, with z along the axis of Vzz; Ir2's d orbitals hold 8.12 electrons, and dxy + dx²−y² − (dxz + dyz)/2 − dz² is 0.00, with z along the axis of Vzz. These counts move charge from anions to cations, so they compare only between sites with like neighbours, and to about 0.03 electron. A positive imbalance makes Vzz more positive, but uneven p orbitals, which aren't counted, often outweigh it.", "The gradient at Ir1 and Ir2 is less sure than the known error says. In our repeats of gradients over 0.3 × 10²¹ V/m² that passed our other checks, our DFT code's and VASP's sizes differed by over a quarter at 17 of 48 sites of Ni and 12 of 44 of Ir, against 4% of all others.", "At Ca, La1, La2, La3 and La4, a coarser mesh of k-points may change the gradient by up to a quarter, or by 0.04 × 10²¹ V/m² where it is small."]}, "run_times": {"this_property": ["Our DFT code, r²SCAN single point with electric field gradients, 2 runs (13 atoms, 800 eV cutoff): 1.9 min (192 k-points) and 3.0 min (450 k-points) on 16 vCPUs.", "Our DFT code, r²SCAN single point (13 atoms, 192 k-points): 36 s on 16 vCPUs (AMD EPYC).", "Together these used 88 vCPU-minutes."]}}